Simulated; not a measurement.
{"formula": "Na6Co(SO4)4·4H2O", "space_group": "P-1", "property": "refractive index and optical absorption", "method": {"name": "r²SCAN+U by independent particles, moved to HSE06's gap, without excitons, local fields, phonons or spin–orbit coupling", "program": "dft", "known_error": "We have no test on magnets, and in our tests on 54 other crystals with direct gaps over 1.2 eV, it missed the refractive index measured below the gap by 3% on average."}, "notes": ["In a magnet one shift for all transitions is crude, and those within an ion's own shell, which colour many such crystals, are missing.", "The onsets share the error of HSE06's gap. In our tests on 44 magnetic insulators of 3d metals, HSE06 missed the measured gap, mostly an edge of absorption, by 0.7 eV on average, and was usually too wide.", "Coordinates of k are in the reciprocal axes of the conventional cell.", "The remaining notes are on the crystal's structure and ground state.", "In our tests on oxides, the gap in r²SCAN with a U missed measured ones by 0.5 eV on average, and was about as often too wide as too narrow.", "r²SCAN+U can choose the wrong magnetic order, or give one to a crystal that really has none."], "caution": "The crystal's structure or ground state is in some doubt; see the notes after the results.", "values": {"refractive_index_at_long_wavelengths": 1.53, "electronic_permittivity": 2.36, "refractive_index_at_589_nm": 1.54, "refractive_index_at_589_nm_by_polarisation": {"at 28° from b": 1.53, "at 41° from a": 1.54, "nearly perpendicular to the ab plane": 1.56}, "birefringence_at_long_wavelengths": 0.026, "birefringence_at_589_nm": 0.027, "abbe_number": 79, "onset_of_direct_absorption_at_1_per_μm_eV": 5.81, "onset_above_band_gap_eV": 0.7, "onset_of_direct_absorption_at_10_per_μm_eV": 7.04, "direct_absorption_at_589_nm_per_μm": 0, "efficiency_of_an_ideal_solar_cell_0.5_μm_thick_by_direct_absorption_percent": 0.0}, "structure": {"cell": {"a": 5.891, "b": 6.765, "c": 11.349, "alpha": 107.06, "beta": 95.61, "gamma": 102.82}, "sites": [["Na", "2i", 0.0543, 0.7302, 0.6392], ["Na", "2i", 0.4087, 0.2384, 0.5361], ["Na", "2i", 0.4215, 0.8063, 0.1822], ["Co", "1a", 0, 0, 0], ["H", "2i", 0.111, 0.6299, 0.9132], ["H", "2i", 0.1656, 0.2711, 0.8874], ["H", "2i", 0.31, 0.8116, 0.91], ["H", "2i", 0.3308, 0.3304, 0.0198], ["S", "2i", 0.0264, 0.7701, 0.337], ["S", "2i", 0.3945, 0.2991, 0.2404], ["O", "2i", 0.0066, 0.6428, 0.2024], ["O", "2i", 0.045, 0.3726, 0.5885], ["O", "2i", 0.1319, 0.0863, 0.653], ["O", "2i", 0.1556, 0.1475, 0.1831], ["O", "2i", 0.207, 0.7715, 0.9674], ["O", "2i", 0.2556, 0.2131, 0.9418], ["O", "2i", 0.2782, 0.8934, 0.3832], ["O", "2i", 0.391, 0.3953, 0.374], ["O", "2i", 0.426, 0.8257, 0.7774], ["O", "2i", 0.4443, 0.4642, 0.1788]], "relaxed_in": "r²SCAN+U (U = 2.3 eV on Co)", "starting_structure": "a calculated one from the Open Quantum Materials Database"}, "ground_state": {"method": "r²SCAN+U", "program": "dft", "energy_above_hull_meV_per_atom": 0, "magnetic_order": "ferromagnetic", "kind_of_order_is_decided_in_this_method": false}, "notes_on_the_results": {"notes": ["Every transition is moved up by 1.11 eV, which makes the least direct gap 5.12 eV, as in HSE06. That is also its band gap, to within 0.02 eV.", "The transition across r²SCAN+U's least direct gap, at the zone-boundary point k = (0.5, −0.5, 0.5), is forbidden or nearly so: its Kane energy 2|p|²/m is under 0.01 eV. No transition at that point up to 3.0 eV higher has a mean Kane energy of 1 eV.", "Direct absorption that is under 1 per μm, but can still matter in a thick piece, begins at the least direct gap of 5.12 eV.", "Some polarisation reaches 1 per μm at 5.80 eV, and each has done so by 7.92 eV. But they don't all reach it at once until 8.09 eV.", "Up to 12 eV, the mean ε₂, smoothed by 0.1 eV, has peaks of 0.13 at 5.9 eV, 0.21 at 7.1 eV and 3.3 at 11.4 eV.", "The remaining notes are on the crystal's structure and ground state.", "The magnetic order is undecided, since the lowest states are too close to rank with confidence."]}, "run_times": {"this_property": ["HSE06 single point with band energies (39 atoms, 18 k-points, bands at 6 k-points, spin-polarised): 2.0 min on 16 vCPUs (Intel Xeon).", "r²SCAN+U single point with independent-particle optics (39 atoms, 120 k-points, 60-point k-mesh for the optics, 216 bands, k·p interpolation between the k-points, spin-polarised): 3.0 min on 16 vCPUs (Intel Xeon).", "r²SCAN+U single point with independent-particle optics (39 atoms, 120 k-points, 1 k-point for the optics, 66 empty bands, spin-polarised): 3.5 min on 16 vCPUs (Intel Xeon).", "Together these used 2.2 vCPU-hours."]}}